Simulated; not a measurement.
{"material": "amorphous Si₉₁B₉ at 2.336 g/cm³", "nominal_atomic_percent": {"B": 9.0, "Si": 91.0}, "how_its_cells_were_made": "Learned potentials (NEPs) cooled 6 melts of about 100 atoms (starting temperature 2300 to 2800 K) at 6 to 340 K/ps, at the stated density. Of several coolings of each, the amorphous one of lowest energy was annealed by the learned potential PET-MAD. The amorphous ones were 6 from NEP89. VASP, in r²SCAN+rVV10 without spin, then relaxed each glass's atoms at 0 K. Springs hindered gas molecules from forming while it was hot. The density is an input. So fast a quench leaves far more dangling bonds than a real film has, and the composition may really crystallise or unmix.", "cell": "Number 4 of 6. One cell's values scatter about the glass's.", "atoms_in_the_cell": {"B": 8, "Si": 90}, "structure": {"method": "A learned potential's quench, last relaxed in r²SCAN+rVV10 by our DFT code.", "cubic_cell_side_angstrom": 12.294, "positions_angstrom": {"B": [[6.37, 0.47, 8.89], [6.49, 11.1, 3.61], [3.55, 3.75, 5.61], [6.55, 12.2, 4.94], [11.82, 3.6, 11.95], [5.01, 1.27, 1.51], [6.58, 7.52, 10.09], [5.34, 2.49, 2.7]], "Si": [[8.87, 5.61, 0.52], [10.09, 3.14, 3.19], [2.93, 3.58, 9.35], [3.13, 0.76, 2.0], [4.79, 10.64, 4.71], [7.08, 9.64, 7.23], [8.64, 4.78, 4.23], [1.34, 10.56, 4.64], [1.61, 0.26, 0.25], [9.6, 9.35, 3.0], [5.52, 5.87, 10.53], [7.19, 3.65, 5.69], [10.23, 10.64, 4.8], [7.32, 9.26, 3.43], [9.72, 10.44, 9.93], [5.06, 4.29, 8.74], [7.48, 5.77, 2.42], [9.32, 1.02, 7.45], [10.57, 4.14, 1.12], [10.85, 5.82, 6.87], [12.06, 1.91, 3.85], [2.02, 9.57, 10.39], [3.17, 8.84, 8.4], [9.92, 10.7, 1.17], [0.51, 2.06, 6.04], [0.38, 0.78, 9.64], [3.25, 3.56, 11.63], [3.08, 11.08, 3.19], [5.62, 4.34, 1.93], [6.14, 11.87, 7.05], [11.94, 11.87, 3.69], [11.89, 5.87, 1.97], [8.63, 1.34, 3.31], [4.56, 0.51, 9.95], [1.09, 4.76, 8.64], [9.85, 7.35, 11.57], [3.83, 3.02, 3.81], [1.26, 2.68, 0.19], [1.67, 4.96, 2.84], [8.88, 9.45, 11.84], [11.62, 0.78, 7.51], [1.55, 7.11, 8.73], [10.89, 7.46, 3.5], [5.19, 4.69, 6.4], [5.6, 7.02, 6.4], [8.92, 1.24, 11.44], [5.02, 10.28, 0.27], [5.56, 8.27, 8.46], [2.2, 10.49, 6.89], [10.92, 9.38, 6.68], [1.69, 7.32, 11.05], [12.23, 11.22, 1.38], [12.19, 10.75, 9.98], [8.35, 0.06, 9.45], [4.16, 8.27, 5.06], [12.14, 7.33, 0.15], [3.28, 9.38, 1.6], [1.94, 7.39, 5.35], [8.44, 3.2, 7.64], [6.11, 11.86, 1.7], [8.64, 12.27, 5.31], [8.41, 0.15, 1.27], [2.84, 1.94, 6.42], [2.04, 5.06, 5.17], [0.93, 9.06, 1.43], [6.52, 1.86, 4.25], [7.12, 2.67, 11.22], [7.49, 8.06, 5.46], [3.33, 11.29, 11.27], [9.63, 5.02, 8.73], [3.67, 5.72, 1.82], [9.15, 9.01, 8.21], [6.46, 7.82, 1.82], [6.81, 4.72, 12.14], [0.05, 10.89, 7.67], [6.62, 8.66, 11.81], [11.54, 4.4, 10.11], [0.27, 4.31, 6.48], [3.86, 12.07, 6.38], [11.14, 2.03, 10.94], [9.48, 6.7, 5.22], [8.58, 7.06, 9.52], [6.62, 2.53, 8.96], [0.69, 8.49, 3.73], [2.64, 1.38, 8.81], [4.33, 7.69, 2.78], [4.98, 1.9, 11.89], [1.59, 2.59, 2.56], [3.49, 5.94, 11.79], [0.11, 7.6, 6.97]]}}, "density": {"method": "It's an input.", "g_per_cm3": 2.34}, "pressure": {"method": "The static pressure at that density, in r²SCAN+rVV10 by our DFT code.", "known_error": "It was within 1.5 GPa of VASP's in 19 films. It depends on the quench, and isn't a prediction of a deposited film's stress.", "gpa": -0.8}, "thermal_conductivity": {"method": "Calculated by the harmonic theory of Allen and Feldman, in r²SCAN+rVV10 without spin, by our plane-wave PAW DFT code. That relaxed the cell's atoms again at its volume, to 0.003 eV/Å, and found its force constants by perturbation theory, at 500 eV and the k-point (¼, ¼, ¼). They were interpolated to 4×4×4 wavevectors. The long-ranged forces of the Born charges are left out in this cell, where the filled and empty levels at that k-point, which may be a defect's, lie within 0.5 eV, and the levels there are smeared by 0.05 eV. A mode's diffusivity sums its couplings to the others by the heat flux, and we gave that sum's delta function a Gaussian's standard deviation of 1.1 meV, which is four spacings of the lower half of the modes. The modes have Bose–Einstein statistics, and the structure is frozen at every temperature. Anharmonicity, the long free paths of sound waves, any electrons' heat and a film's interfaces are left out.", "known_error": "It failed its check, and can read far too low. For 17 films of silicon nitride, silicon and carbon at room temperature, it gave a median 0.7 of the measured value, and 0.4 to 1.0 for eight in ten. It told them apart no better than one constant does. Hydrogenated silicon came out at a third of the measured value, and a bulk diamond-like carbon at under a tenth. Three carbon films read 0.8 to 1.5 at room temperature, and 0.4 to 0.9 at 100 K.", "cautions": ["Some of these results are doubtful; see the notes after them."], "at_300_k_w_per_m_k": 0.83, "along_x_y_and_z_at_300_k_w_per_m_k": [0.934, 0.811, 0.745], "by_temperature_w_per_m_k": {"100 K": 0.494, "150 K": 0.655, "200 K": 0.745, "250 K": 0.797, "300 K": 0.83, "400 K": 0.865, "500 K": 0.883, "600 K": 0.893}, "notes_on_the_results": {"cautions": ["In this cell, halving or doubling the Gaussian changes the value at 300 K by 11%.", "In this cell, halving or doubling the Gaussian changes the value at 100 K by 15%."]}}, "run_times": ["r²SCAN+rVV10 relaxation, perturbation theory and Allen–Feldman sums in our DFT code (98 atoms): 595 s on 16 vCPUs (AMD EPYC)."]}